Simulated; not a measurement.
{"material": "amorphous SiO₂/largely crystalline HfO₂ with an oxide layer of Nd, at 3.6×10¹⁴ cations/cm²", "family": "thinner and thicker dipole layers between amorphous silica and largely crystalline hafnia", "design": {"dopant": "Nd", "codopant": null, "share": 50, "cations": 4}, "added_cations_1e14_per_cm2": {"Nd": 3.63}, "method": "Learned potentials made this structure. NEP89 quenched the two films, and PET-MAD relaxed them, and then, with every mass set to 25 u, melted the middle of the stack at 5000 K, held it at 3200 K for 4.5 ps, cooled it to 1400 K in 9 ps and then to 100 K, and relaxed it. r²SCAN in our DFT code at 500 eV (PAW, Γ point, dipole correction) then relaxed it for up to 12 steps, towards 0.12 eV/Å. Atoms tagged 0 stayed where the potentials put them, and those tagged 2 moved as one body. The undoped stacks' and crystalline oxides' values were calculated beforehand in our DFT code, with the same PAW files. A threshold shift is the vacuum step of a blank, which is the same stack with a layer of HfO₂, less this stack's. The learned potential is poor for open 4f shells, so it melted La in place of Nd, and only the DFT relaxation tells the two apart. There Nd is trivalent, with its 4f electrons held in the core, so their levels are left out of the gap. The blank's layer has as many cations as this one. What HSE06 adds to the blank is taken from a blank with eight. No cell was tested for whether bonds still join the silica to the hafnia.", "check_against_measurements": "At this dose the method failed its check. With La, Al and Y, mean shifts from the blank were 0.165 V off, where predicting no shift gives 0.166, though the three came out in the measured order. From the stack with no layer, which wasn't the check's zero, they were 0.05 V off. The measured values were interpolated or scaled from other doses, and the other elements and quantities are unchecked at this one. No measured shift was compared for Nd.", "limits": "There is no silicon channel, gate metal or fixed charge, and the layer was put at the interface by hand. The potentials have no explicit long-range electrostatics. PET-MAD's energies favour large dipoles more than r²SCAN's do, so it probably exaggerates differences between layers. The slab's free faces can set its gap. The melt's height is fixed by an assumed volume for each oxide, which the added thickness mostly repeats.", "note": "This is one small glass. Its step scatters from glass to glass by 0.6 to 1.2 V, depending on the layer, so only the mean of many is a prediction. A state's shares are as our DFT code divides it among the atoms, and another division would give other shares.", "caution": "Some of these results are doubtful; see the notes after them.", "zero_of_the_shifts": "The blank only adds HfO₂ to HfO₂, which should shift nothing, yet its vacuum step lies 0.21 ± 0.05 V from that of the stack with no layer, for an unknown cause. So the zero of these shifts is unsure by about that much, and those from the blank were mostly more negative than the measured ones.", "threshold_shift_of_all_cells_V": {"mean": -0.3, "standard_error": 0.073, "cells": 127, "mean_from_the_stack_with_no_layer": -0.086}, "r2SCAN": {"vacuum_step_hafnia_less_silica_eV": -1.166, "slab_gap_eV": 4.296, "highest_filled_state_shares": {"Si": 0.03, "O": 0.96, "Hf": 0.0, "Nd": 0.01}, "lowest_empty_state_shares": {"Si": 0.02, "O": 0.51, "Hf": 0.18, "Nd": 0.3}, "threshold_shift_V": -0.19, "largest_force_left_eV_per_angstrom": 0.052, "dopants": {"Nd": {"effective_coordination_number": 5.09, "oxygen_bond_angstrom": 2.365, "share_of_its_oxygens_on_Si": 0.53, "share_of_its_oxygens_on_Hf": 0.53}}, "Si_O_Si_bridges": 43, "oxygens_on_one_Si": 10, "O_O_bonds": 0}, "structure_from_the_learned_potentials": {"cell_angstrom": [10.5, 10.5, 28.0], "elements": "Si Si O O O O Si Si O Si Si Si O O Si O O O O O Si Si Si O Si Si O O Si Si O Si O O O O O Si Si O O O O O O O O O O O Si O Si O O O Si O O O Si O O O O O O O O Si Si O O O O O O O O Hf Hf O Hf Hf O O Hf O O Hf Hf O O O Hf O O O O O O O Hf O O Hf Hf Hf Hf O O Hf Hf O O O Hf Hf O O O O O O Hf O O Hf Hf O O O O Hf O O Hf O O O Hf O Hf O Nd Nd Nd O Nd O O O O O", "tags": "0101000101110111110101010110000011101111000110111011010110100001100110101222221122222221122112121212111111122221122122211121221212122111112211111111111111", "positions_angstrom": [[0.085, 1.847, 6.273], [1.132, 8.26, 9.319], [5.733, 1.923, 8.936], [10.016, 3.674, 9.865], [9.48, 2.924, 5.642], [9.494, 8.159, 6.213], [8.336, 3.964, 6.269], [2.504, 9.84, 11.723], [6.788, 7.422, 5.983], [3.217, 2.482, 11.328], [6.852, 2.092, 10.119], [4.919, 2.44, 13.964], [6.843, 3.628, 5.694], [3.034, 6.06, 11.442], [4.18, 7.248, 11.318], [1.958, 4.913, 13.66], [5.385, 6.774, 12.28], [9.337, 9.949, 12.411], [8.656, 5.58, 6.164], [1.724, 9.991, 13.084], [0.212, 9.227, 6.564], [9.67, 4.676, 11.091], [4.4, 2.756, 8.541], [0.643, 7.277, 14.426], [8.275, 7.118, 6.645], [8.784, 7.182, 9.722], [3.027, 0.861, 11.277], [4.267, 8.167, 5.202], [3.259, 9.254, 5.952], [3.869, 7.798, 8.32], [1.657, 8.867, 5.841], [5.261, 3.991, 5.955], [8.796, 6.478, 15.321], [8.092, 8.365, 10.602], [1.648, 9.215, 10.504], [4.216, 2.88, 5.33], [3.698, 8.695, 12.015], [6.656, 0.479, 12.877], [8.25, 8.768, 12.136], [3.687, 3.119, 9.917], [1.594, 2.156, 5.724], [10.28, 0.24, 6.077], [2.362, 7.375, 8.748], [4.612, 7.673, 9.784], [4.235, 2.881, 12.537], [8.092, 7.309, 8.265], [8.315, 1.696, 9.488], [6.182, 3.36, 14.197], [9.013, 4.055, 12.394], [3.715, 9.208, 7.522], [9.555, 7.585, 14.464], [6.808, 9.324, 12.764], [5.203, 6.975, 5.881], [8.716, 7.496, 13.027], [8.313, 3.641, 7.849], [10.332, 1.226, 14.432], [9.318, 0.121, 13.916], [0.012, 2.103, 7.875], [10.383, 7.335, 9.71], [4.516, 6.73, 7.321], [3.172, 1.799, 6.001], [5.078, 5.465, 5.255], [3.427, 1.845, 7.612], [0.498, 5.522, 11.488], [8.549, 5.778, 10.495], [3.462, 0.288, 5.445], [4.916, 3.97, 7.567], [5.292, 0.837, 13.668], [6.66, 1.029, 11.374], [9.313, 2.744, 8.743], [1.91, 5.008, 12.045], [0.502, 9.185, 8.183], [8.097, 7.946, 17.256], [4.291, 4.327, 20.985], [1.814, 2.572, 22.743], [4.623, 6.077, 22.797], [9.873, 2.57, 22.798], [1.814, 6.074, 22.744], [5.696, 9.759, 18.518], [9.285, 6.158, 17.317], [3.18, 9.574, 21.27], [7.063, 9.575, 22.742], [5.768, 7.823, 22.372], [0.517, 4.319, 22.373], [4.291, 0.825, 20.986], [1.763, 7.824, 20.785], [0.516, 7.82, 22.372], [5.651, 6.136, 18.909], [7.862, 0.882, 13.901], [0.519, 0.82, 22.373], [8.431, 9.573, 21.27], [0.351, 4.899, 16.527], [8.12, 6.075, 19.091], [9.543, 0.821, 20.985], [4.042, 2.8, 17.271], [7.013, 7.82, 20.785], [0.517, 0.412, 16.863], [1.814, 9.572, 22.743], [2.867, 9.552, 19.13], [7.065, 6.075, 22.745], [0.344, 9.601, 18.983], [2.764, 7.745, 17.284], [6.844, 4.321, 18.609], [3.86, 9.532, 15.413], [8.169, 4.403, 17.129], [1.391, 7.787, 18.743], [1.453, 4.37, 18.635], [3.18, 6.076, 21.27], [5.766, 0.823, 22.372], [4.622, 9.573, 22.797], [7.061, 2.572, 22.742], [4.023, 9.388, 17.418], [9.49, 9.522, 17.442], [9.874, 6.071, 22.795], [1.763, 4.323, 20.787], [2.766, 4.476, 17.04], [8.43, 2.57, 21.271], [8.43, 6.071, 21.27], [4.62, 2.576, 22.798], [8.202, 9.583, 19.167], [2.931, 2.697, 19.061], [0.296, 6.01, 18.891], [9.541, 4.319, 20.986], [8.085, 2.607, 19.159], [3.18, 2.575, 21.27], [7.013, 0.822, 20.786], [0.461, 2.613, 18.345], [5.765, 4.324, 22.374], [1.747, 5.87, 15.301], [7.01, 4.324, 20.787], [2.892, 6.022, 19.137], [1.763, 0.825, 20.785], [9.541, 7.822, 20.983], [6.739, 7.875, 18.665], [9.357, 9.238, 14.921], [5.681, 2.242, 18.264], [7.065, 0.859, 18.697], [3.726, 6.333, 15.339], [4.292, 7.825, 20.984], [9.873, 9.57, 22.797], [1.547, 0.823, 18.624], [5.32, 4.409, 17.157], [4.189, 6.096, 17.474], [8.238, 0.668, 17.061], [9.492, 2.576, 16.455], [6.896, 4.784, 12.526], [5.077, 7.96, 14.428], [1.941, 3.421, 11.626], [2.094, 0.578, 14.961], [6.694, 3.561, 10.708], [3.856, 2.391, 15.206], [0.107, 7.817, 17.119], [3.144, 0.837, 17.273], [5.36, 7.781, 16.965]]}, "structure_after_r2SCAN": {"cell_angstrom": [10.5, 10.5, 28.0], "elements": "Si Si O O O O Si Si O Si Si Si O O Si O O O O O Si Si Si O Si Si O O Si Si O Si O O O O O Si Si O O O O O O O O O O O Si O Si O O O Si O O O Si O O O O O O O O Si Si O O O O O O O O Hf Hf O Hf Hf O O Hf O O Hf Hf O O O Hf O O O O O O O Hf O O Hf Hf Hf Hf O O Hf Hf O O O Hf Hf O O O O O O Hf O O Hf Hf O O O O Hf O O Hf O O O Hf O Hf O Nd Nd Nd O Nd O O O O O", "tags": "0101000101110111110101010110000011101111000110111011010110100001100110101222221122222221122112121212111111122221122122211121221212122111112211111111111111", "positions_angstrom": [[0.085, 1.847, 6.273], [1.132, 8.261, 9.317], [5.733, 1.923, 8.936], [9.95, 3.718, 9.877], [9.48, 2.924, 5.642], [9.494, 8.159, 6.213], [8.336, 3.964, 6.269], [2.455, 9.921, 11.706], [6.788, 7.422, 5.983], [3.198, 2.51, 11.26], [6.863, 2.135, 10.086], [4.944, 2.569, 13.863], [6.843, 3.628, 5.694], [3.036, 6.093, 11.426], [4.151, 7.308, 11.325], [1.945, 4.96, 13.618], [5.379, 6.896, 12.288], [9.339, 10.344, 12.21], [8.656, 5.58, 6.164], [1.669, 10.21, 13.038], [0.212, 9.227, 6.564], [9.626, 4.746, 11.094], [4.4, 2.756, 8.541], [0.816, 7.558, 14.304], [8.275, 7.118, 6.645], [8.784, 7.265, 9.721], [3.033, 0.891, 11.174], [4.267, 8.167, 5.202], [3.259, 9.254, 5.952], [3.869, 7.798, 8.32], [1.657, 8.867, 5.841], [5.261, 3.991, 5.955], [8.905, 6.886, 15.139], [8.145, 8.549, 10.503], [1.619, 9.214, 10.518], [4.216, 2.88, 5.33], [3.637, 8.752, 12.045], [6.705, 0.612, 12.854], [8.373, 9.042, 12.007], [3.655, 3.19, 9.872], [1.594, 2.156, 5.724], [10.28, 0.24, 6.077], [2.362, 7.375, 8.748], [4.596, 7.722, 9.796], [4.253, 2.91, 12.427], [8.092, 7.309, 8.265], [8.321, 1.69, 9.478], [6.177, 3.53, 14.062], [8.95, 4.193, 12.417], [3.715, 9.208, 7.522], [9.75, 7.941, 14.299], [6.921, 9.458, 12.756], [5.203, 6.975, 5.881], [9.057, 7.833, 12.813], [8.313, 3.641, 7.849], [10.341, 1.655, 14.24], [9.396, 0.48, 13.734], [0.012, 2.103, 7.875], [10.387, 7.329, 9.693], [4.516, 6.73, 7.321], [3.172, 1.799, 6.001], [5.078, 5.465, 5.255], [3.427, 1.845, 7.612], [0.492, 5.546, 11.451], [8.508, 5.887, 10.535], [3.462, 0.288, 5.445], [4.916, 3.97, 7.567], [5.348, 0.956, 13.666], [6.632, 1.097, 11.339], [9.313, 2.744, 8.743], [1.9, 5.032, 12.0], [0.502, 9.185, 8.183], [8.056, 8.34, 17.046], [4.183, 4.741, 20.794], [1.706, 2.985, 22.552], [4.515, 6.49, 22.606], [9.765, 2.983, 22.607], [1.707, 6.488, 22.553], [5.649, 10.166, 18.287], [9.252, 6.536, 17.128], [3.072, 9.987, 21.079], [6.955, 9.989, 22.551], [5.66, 8.236, 22.181], [0.409, 4.732, 22.182], [4.183, 1.238, 20.795], [1.655, 8.238, 20.594], [0.408, 8.234, 22.18], [5.592, 6.565, 18.725], [7.888, 1.108, 13.843], [0.411, 1.233, 22.182], [8.323, 9.986, 21.079], [0.313, 5.199, 16.413], [8.05, 6.474, 18.884], [9.435, 1.235, 20.794], [3.991, 3.159, 17.106], [6.906, 8.234, 20.594], [0.473, 0.832, 16.663], [1.706, 9.986, 22.552], [2.789, 9.952, 18.945], [6.957, 6.489, 22.554], [0.269, 10.014, 18.79], [2.739, 8.119, 17.134], [6.812, 4.724, 18.409], [3.717, 9.891, 15.256], [8.135, 4.776, 16.923], [1.331, 8.187, 18.552], [1.376, 4.765, 18.441], [3.072, 6.49, 21.079], [5.658, 1.236, 22.182], [4.514, 9.986, 22.606], [6.953, 2.986, 22.551], [3.954, 9.777, 17.233], [9.444, 9.921, 17.239], [9.766, 6.484, 22.604], [1.655, 4.737, 20.596], [2.727, 4.847, 16.845], [8.322, 2.984, 21.08], [8.323, 6.484, 21.079], [4.512, 2.99, 22.607], [8.131, 9.977, 18.966], [2.86, 3.103, 18.874], [0.226, 6.411, 18.709], [9.433, 4.732, 20.795], [7.999, 3.02, 18.977], [3.073, 2.989, 21.079], [6.905, 1.236, 20.595], [0.382, 2.997, 18.18], [5.658, 4.738, 22.183], [1.784, 6.067, 15.164], [6.903, 4.738, 20.596], [2.817, 6.393, 18.948], [1.655, 1.239, 20.594], [9.434, 8.235, 20.792], [6.691, 8.291, 18.448], [9.534, 9.6, 14.731], [5.612, 2.584, 18.052], [7.018, 1.255, 18.501], [3.713, 6.646, 15.169], [4.184, 8.238, 20.792], [9.765, 9.984, 22.606], [1.474, 1.219, 18.446], [5.266, 4.781, 17.016], [4.152, 6.487, 17.312], [8.218, 1.092, 16.881], [9.494, 2.946, 16.286], [6.829, 4.897, 12.373], [4.958, 8.313, 14.275], [1.925, 3.436, 11.609], [2.036, 0.948, 14.843], [6.712, 3.621, 10.617], [3.84, 2.623, 15.063], [0.07, 8.22, 16.945], [3.063, 1.22, 17.107], [5.312, 8.176, 16.747]]}, "notes_on_the_results": {"known_limit": "Where our DFT code holds a lanthanide's 4f shell in the core, it uses pslibrary's PAW files with an added f projector. That projector was set by agreement with VASP, so a repeat in VASP isn't wholly independent. "}, "run_times": ["melt and quench of 2 cells with the learned potential PET-MAD, 64 runs (154 atoms): 2,499 to 5,071 s each on 4 vCPUs (AMD EPYC, Intel Xeon).", "r²SCAN relaxation in our DFT code, 127 runs (154 atoms): 107 to 627 s each on 16 vCPUs (AMD EPYC, Intel Xeon).", "HSE06 single point in our DFT code, 4 runs (154 atoms): 523 to 857 s each on 16 vCPUs (AMD EPYC, Intel Xeon)."]}